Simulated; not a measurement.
{"formula": "GdBi2O4Br", "space_group": "P4/mmm", "property": "infrared spectrum", "method": {"name": "r²SCAN, from the harmonic vibrations at Γ and the Born charges, with those charges from Berry phases, and with the electronic permittivity in HSE06", "program": "dft", "known_error": "In our tests of r²SCAN on 200 measured infrared and Raman lines of 41 crystals, half of the frequencies were within 1.6% and nine in ten within 7%, soft ones worst, but no intensity was compared with a measurement; none of those tests was on a magnet."}, "notes": ["By symmetry, the optical modes are 2A1g + B1g + 3Eg, seen in Raman spectra alone; 3A2u + 4Eu, seen in infrared spectra alone; and B2u, seen in neither.", "Only a few kinds of bond are examined in naming a mode's motion, so it may also stretch others.", "The lines are at their harmonic, transverse frequencies. Stability away from Γ wasn't calculated. Intensities are areas, averaged over directions and for a mole of the formula as it's written. A relative one has the largest as 100, and is null where symmetry forbids the line. Brackets give the direction of the field that is absorbed. Only the main shares of the kinetic energy are given.", "The values leave out spin–orbit coupling.", "The remaining notes are on the crystal's structure and ground state.", "The gap in r²SCAN is typically 20 to 30% too narrow, by our tests.", "With spin–orbit coupling a gap in r²SCAN is usually too narrow, so it needn't be nearer the real one than the gap without.", "r²SCAN can choose the wrong magnetic order, or give one to a crystal that really has none."], "caution": "Some of these results are doubtful; see the notes after them.", "values": {"infrared_active_lines": 7, "strongest_line_cm-1": 265, "its_intensity_km_per_mol": 4669, "total_intensity_km_per_mol": 7109, "highest_polar_longitudinal_frequency_cm-1": 532, "lines": [{"frequency_cm-1": 57, "symmetry": "Eg", "relative_intensity": null, "raman_active": true, "kinetic_energy": "Bi 96%"}, {"frequency_cm-1": 66, "symmetry": "Eu (⊥ c)", "relative_intensity": 6, "raman_active": false, "kinetic_energy": "Br 87%"}, {"frequency_cm-1": 79, "symmetry": "A2u (∥ c)", "relative_intensity": 3, "raman_active": false, "kinetic_energy": "Br 86%"}, {"frequency_cm-1": 105, "symmetry": "Eu (⊥ c)", "relative_intensity": 1, "raman_active": false, "kinetic_energy": "Gd 70%, Bi 27%"}, {"frequency_cm-1": 121, "symmetry": "A1g", "relative_intensity": null, "raman_active": true, "kinetic_energy": "Bi 96%"}, {"frequency_cm-1": 195, "symmetry": "A2u (∥ c)", "relative_intensity": 0, "raman_active": false, "kinetic_energy": "Gd 65%, Bi 33%"}, {"frequency_cm-1": 265, "symmetry": "Eu (⊥ c)", "relative_intensity": 100, "raman_active": false, "kinetic_energy": "O 89%", "motion": "stretches Bi–O"}, {"frequency_cm-1": 270, "symmetry": "Eg", "relative_intensity": null, "raman_active": true, "kinetic_energy": "O 96%", "motion": "stretches Bi–O"}, {"frequency_cm-1": 309, "symmetry": "B2u", "relative_intensity": null, "raman_active": false, "kinetic_energy": "O 100%"}, {"frequency_cm-1": 413, "symmetry": "A2u (∥ c)", "relative_intensity": 29, "raman_active": false, "kinetic_energy": "O 91%"}, {"frequency_cm-1": 416, "symmetry": "B1g", "relative_intensity": null, "raman_active": true, "kinetic_energy": "O 100%"}, {"frequency_cm-1": 447, "symmetry": "Eu (⊥ c)", "relative_intensity": 13, "raman_active": false, "kinetic_energy": "O 100%", "motion": "stretches Bi–O"}, {"frequency_cm-1": 453, "symmetry": "Eg", "relative_intensity": null, "raman_active": true, "kinetic_energy": "O 100%", "motion": "stretches Bi–O"}, {"frequency_cm-1": 534, "symmetry": "A1g", "relative_intensity": null, "raman_active": true, "kinetic_energy": "O 96%"}]}, "structure": {"cell": {"a": 3.904, "c": 9.291}, "sites": [["Gd", "1a", 0, 0, 0], ["Bi", "2h", 0.5, 0.5, 0.2694], ["O", "4i", 0, 0.5, 0.152], ["Br", "1b", 0, 0, 0.5]], "relaxed_in": "r²SCAN", "starting_structure": "a measured one from the Crystallography Open Database"}, "ground_state": {"method": "r²SCAN", "program": "dft", "energy_above_hull_meV_per_atom": 0, "magnetic_order": "antiferromagnetic"}, "notes_on_the_results": {"notes": ["Those differ slightly, which adds to the error of any difference between the runs, and can by itself fail a check.", "The field's k-mesh was a little too coarse. So HSE06's response is corrected by half of the change that PBEsol shows from that mesh to a converged one, since HSE06's electronic permittivity changed by about that share in our tests. Uncorrected, the mean electronic permittivity is 5.12. In our tests HSE06's electronic permittivity was 5% below the measured one in MnO, and 7 to 25% below PBEsol+U's in four oxides.", "The Born charges, as means over directions and each element's atoms, are 4.24 for Gd, 4.36 for Bi, −2.78 for O and −1.87 for Br. A line's dipole needn't follow from the mean Born charges, since their principal values run from 2.81 to 5.14 for Bi and from −3.87 to −2.22 for O."]}, "run_times": {"this_property": ["r²SCAN finite-difference Γ-point phonons with their ground state (16 atoms, 75 k-points, spin-polarised): 2.0 min on 16 vCPUs (AMD EPYC).", "r²SCAN single point with Berry-phase polarisation, 11 runs (16 atoms, 6×6×6 k-mesh, spin-polarised): 16 to 72 s each on 16 vCPUs (AMD EPYC), summing to 5.8 min.", "HSE06 single point (16 atoms, 25 k-points, spin-polarised): 24 s on 16 vCPUs (AMD EPYC).", "HSE06 DFPT permittivity and Born charges with their ground state (16 atoms, 25 k-points, spin-polarised): 13 min on 32 vCPUs (AMD EPYC).", "PBEsol single point (16 atoms, 32 k-points, spin-polarised): 11 s on 4 vCPUs (AMD EPYC).", "PBEsol single point (16 atoms, 147 k-points, spin-polarised): 17 s on 4 vCPUs (AMD EPYC).", "PBEsol single point with band energies (16 atoms, 147 k-points, bands at 49 k-points, spin-polarised): 14 s on 16 vCPUs (AMD EPYC).", "PBEsol single point with band energies, 2 runs (16 atoms, 147 k-points, spin-polarised): 18 s (bands at 17 k-points) and 19 s (bands at 10 k-points) on 4 vCPUs (AMD EPYC).", "PBEsol DFPT permittivity and Born charges with their ground state (16 atoms, 25 k-points, spin-polarised): 52 s on 16 vCPUs (AMD EPYC).", "PBEsol DFPT permittivity and Born charges with their ground state (16 atoms, 100 k-points, further k-points of its own for the field's response, spin-polarised): 53 s on 16 vCPUs (AMD EPYC).", "Together these used 9.9 vCPU-hours."]}}